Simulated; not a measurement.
{"formula": "ZnAl2Te4", "space_group": "P-42m", "property": "second-order optical susceptibility", "method": {"name": "r²SCAN perturbation theory to third order, for the electrons at low frequency with the ions held, on the structure from r²SCAN+rVV10", "program": "The DFT code, with our own scripts for the figures over directions", "known_error": "In our tests on 17 crystals with gaps over 1.5 eV in r²SCAN, a main entry was typically 15% from the one measured with infrared light and at worst 3 times it, in NaNO₂, and small entries were far rougher."}, "notes": ["The response has local fields but no excitons, and keeps r²SCAN's own gap, which is about 2.0 eV on its k-mesh, though a mesh can miss the band edges.", "d is half of χ⁽²⁾, in Voigt's notation with x, y and z along a, b and c. Symmetry, and Kleinman's at low frequency, gives the entries that aren't listed, and all change sign in the inverted crystal.", "A powder's d is Kurtz and Perry's root mean square over orientations, which ignores phase matching. The largest d is a size, without its sign.", "A direction in square brackets is a lattice vector's.", "The values leave out spin–orbit coupling.", "The remaining notes are on the crystal's structure and ground state.", "The gap in r²SCAN+rVV10 is typically 20 to 30% too narrow, by our tests.", "With spin–orbit coupling a gap in r²SCAN+rVV10 is usually too narrow, so it needn't be nearer the real one than the gap without."], "caution": "The crystal's structure or ground state is in some doubt; see the notes after the results.", "structure": {"cell": {"a": 5.91, "c": 6.054}, "sites": [["Zn", "1a", 0, 0, 0], ["Al", "2f", 0.5, 0, 0.5], ["Te", "4n", 0.2668, 0.2668, 0.235]], "relaxed_in": "r²SCAN+rVV10", "starting_structure": "a calculated one from the Alexandria database"}, "values": {"powder_d_pm_per_V": 31.5, "largest_d_with_pump_and_harmonic_polarised_alike_pm_per_V": 43.0, "light_polarised_for_that_d": "along [111]", "d_pm_per_V": {"d14": 37.2}, "refractive_indices_for_light_polarised": {"across c": 2.721, "along c": 2.731}, "miller_ratio_pm_per_V": 0.119}, "ground_state": {"method": "r²SCAN+rVV10", "program": "dft", "energy_above_hull_meV_per_atom": 6, "magnetic_order": "none"}, "notes_on_the_results": {"notes": ["Miller's ratio is the powder's d over the cube of the mean linear susceptibility. The run bounds its own numerical error at 0.05 pm/V in an entry of d.", "The remaining notes are on the crystal's structure and ground state.", "The crystal lies 6 meV per atom above another structure of this formula, a measured one (COD 1537369) in space group I-4."]}, "run_times": {"this_property": ["r²SCAN DFPT Raman tensors and χ⁽²⁾ with their ground state (7 atoms, 4×4×4 k-mesh, 6×6×6 k-mesh for the density and further k-points of its own for the field's response): 96 s on 16 vCPUs (AMD EPYC)."]}}